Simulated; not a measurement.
{"formula": "AcGaSe3", "space_group": "C2/m", "property": "band gap", "method": {"name": "HSE06, without phonons or spin–orbit coupling, but for the values that name the coupling", "program": "our DFT code", "known_error": "In our tests on 150 semiconductors to which it gave 1 to 4 eV, HSE06 missed the measured gap by 0.3 eV on average, and was up to about 1 eV too narrow in ionic ones."}, "notes": ["The change that spin–orbit coupling makes to the gap is from HSE06 made self-consistent with it.", "In our tests on 16 gaps under 4 eV, HSE06 with the coupling was 0.2 eV narrower than measured on average, and it can be 1 eV narrower in an ionic crystal.", "Coordinates of k are in the reciprocal axes of the conventional cell."], "values": {"band_gap_eV": 2.24, "gap_type": "indirect", "valence_top_at": "zone-boundary point k = (1, 0, 0)", "conduction_bottom_at": "Γ", "least_direct_gap_eV": 2.29, "least_direct_gap_at": "Γ", "band_gap_with_spin_orbit_eV": 2.1, "gap_type_with_spin_orbit": "direct, or nearly so", "least_direct_gap_with_spin_orbit_eV": 2.1}, "structure": {"cell": {"a": 12.687, "b": 9.382, "c": 4.67, "beta": 90.74}, "sites": [["Ga", "4g", 0, 0.1796, 0], ["Ac", "4i", 0.275, 0, 0.2432], ["Se", "4i", 0.1021, 0, 0.7467], ["Se", "8j", 0.1361, 0.2999, 0.253]], "relaxed_in": "r²SCAN+rVV10", "starting_structure": "a calculated one from the Alexandria database"}, "ground_state": {"method": "r²SCAN+rVV10", "program": "our DFT code", "energy_above_hull_meV_per_atom": 30, "band_gap_eV": 1.83, "band_gap_with_spin_orbit_eV": 1.72, "magnetic_order": "none"}, "repeats": [{"of": "relaxation and ground state", "report": ["VASP relaxed AcGaSe₃ again in r²SCAN+rVV10, from our DFT code's structure but with its own starting spins, with VASP's own PAW files and energies of the elements. Our DFT code's values are in brackets.", "It has space group C2/m, with a = 12.704 Å (12.687 Å), b = 9.390 Å (9.382 Å), c = 4.675 Å (4.670 Å), β = 90.80° (90.74°), and no atom shifted by more than 0.004 Å within the cell.", "Formation energy: −1.504 eV per atom (−1.509).", "Volume: 27.88 Å³ per atom (27.79).", "Gap in HSE06: 2.26 eV (2.24).", "Gap in r²SCAN+rVV10: 1.84 eV (1.83).", "For the gap, VASP ran HSE06 on a coarse k-mesh. Its gap is corrected by the change in our DFT code's from that mesh to the ground state's, which is under 0.01 eV."], "run_times": {"this_calculation": ["The learned potential PET-OMat, finite-difference Hessian to precondition DFT's relaxation (10 atoms): 11 s on 4 vCPUs (AMD EPYC).", "Our DFT code, HSE06 single point with band energies (10 atoms, 9 k-points, bands at 2 k-points): 7 s on 16 vCPUs (AMD EPYC)."]}}], "run_times": {"this_property": ["Our DFT code, HSE06 single point with band energies (10 atoms, 36 k-points, bands at 5 k-points): 13 s on 32 vCPUs (AMD EPYC).", "Our DFT code, HSE06 single point with band energies (10 atoms, 16 k-points, bands at 1 k-point): 10 s on 16 vCPUs (AMD EPYC).", "Our DFT code, HSE06+SOC single point with band energies (10 atoms, 16 k-points, bands at 1 k-point): 4.5 min on 32 vCPUs (AMD EPYC).", "Together these used 2.6 vCPU-hours."]}}